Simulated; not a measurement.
{"formula": "MgTaN2", "space_group": "I4_1/amd", "property": "orbital make-up of the electronic states", "method": {"name": "r²SCAN, with Löwdin's projections of the states", "program": "our DFT code", "known_error": "In our tests on 61 crystals, our DFT code and VASP agreed within 0.05 eV on a centre and 1 point on a share nine times in ten, but another choice of orbitals often changes a share by 10 to 60% of itself, and typically moves a centre by 0.1 eV, or by 0.3 for an early metal's d and 0.7 for a metal's p."}, "notes": ["Our DFT code projects the states on free atoms' orbitals, made orthogonal by Löwdin's method, and our own script averages over energy, so counts and shares are approximate.", "A shell's centre is the mean energy of the middle 80% of its filled states, over all its element's atoms, and its marks are the means around their 10% and 90% points. Its count includes its share of the bonds, so a formally empty shell has one too.", "What a shell has below the lowest energy that is counted, as in the 2s bands of N, O and F, is left out, so its count can be short.", "Energies are from the Fermi level, and states are counted down to −12 eV. A shell may have gaps between its marks, so its centre is a mean and needn't be a level. Weight in a distant band can pull a mark far out, and the centre too.", "Densities of states are of both spins, and are converged to about 5%, except beside narrow peaks and in dips. Those at the Fermi level are averaged over about 0.1 eV, so beside a steep edge they take in its tail.", "The rest of the states lies in shells that aren't named, such as most elements' outer s, or in no orbital, as between the atoms. Most metals' empty p shells aren't projected on, so their neighbours' counts and shares take in part of that weight.", "These states are calculated without spin–orbit coupling, which would split Ta 5d."], "caution": "The crystal's structure or ground state is in some doubt; see the notes after the results.", "values": {"filled_shells": {"Ta 5d": {"electrons_per_atom": 3.1, "centre_eV": -4.76, "lower_mark_eV": -7.5, "upper_mark_eV": -0.5}, "N 2p": {"electrons_per_atom": 4.5, "centre_eV": -5.01, "lower_mark_eV": -7.3, "upper_mark_eV": -3.0}}, "states_at_the_fermi_level_per_eV_per_atom": 0.2, "mean_states_per_eV_per_atom_in_ranges_from_the_fermi_level": {"−1.5 to 0 eV": 0.16, "−0.3 to 0 eV": 0.21, "0 to 0.3 eV": 0.19, "0 to 1.5 eV": 0.2}, "shares_at_the_fermi_level_percent": {"Ta 5d": 72, "N 2p": 24, "the rest": 5}, "states_at_the_fermi_level_per_eV_per_atom_of_its_element": {"Ta 5d": 0.58, "N 2p": 0.096}}, "structure": {"origin_choice": 2, "cell": {"a": 4.287, "c": 8.845}, "sites": [["Mg", "4a", 0, 0.75, 0.125], ["Ta", "4b", 0, 0.25, 0.375], ["N", "8e", 0, 0.25, 0.1236]], "relaxed_in": "r²SCAN", "starting_structure": "a calculated one from the Materials Project"}, "ground_state": {"method": "r²SCAN", "program": "our DFT code", "energy_above_hull_meV_per_atom": 72, "magnetic_order": "none"}, "notes_on_the_results": {"notes": ["Within 1.5 eV of the Fermi level the density of states, per eV and atom and averaged over about 0.1 eV, is highest (0.25) at the upper end of that range. Within 1.5 eV of the Fermi level it is lowest (0.059) at the lower end of that range.", "The remaining notes are on the crystal's structure and ground state.", "Learned potentials relaxed some other structures of this formula and put them higher, and DFT didn't calculate them, so one may still be lower."]}, "run_times": {"this_property": ["Our DFT code, r²SCAN single point with density of states (8 atoms, 9×9×9 k-mesh, 17×17×17 k-mesh for the density of states): 9 s on 16 vCPUs (AMD EPYC)."]}}